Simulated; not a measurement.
{"formula": "FeAs2O", "space_group": "Pmc2_1", "property": "effective masses", "method": {"name": "r²SCAN+rVV10 without spin–orbit coupling or phonons, as the bare bands' conductivity masses, averaged over each edge's carriers at 300 K", "program": "The DFT code and BoltzTraP2 26.3.1", "known_error": "We have no test on magnets or on bands as narrow as its holes', whose masses depend strongly on the functional, and whose real carriers often hop as small polarons."}, "notes": ["The layers lie in the ac plane.", "A carrier's mass is the harmonic mean over directions.", "The distance to the next band is the least at one k-point, among the states within 0.1 eV of the edge.", "The moments are held in their order, which a real crystal may have lost at 300 K. Another order, even of nearly the same energy, can halve or double a heavy mass.", "The remaining notes are on the crystal's structure and ground state.", "Without a U, the gap in r²SCAN+rVV10 of a compound with moments on an open d shell can be several times too narrow.", "r²SCAN+rVV10 can choose the wrong magnetic order, or give one to a crystal that really has none."], "caution": "Some of these results are doubtful; see the notes after them.", "values": {"electron_mass_mₑ": 0.49, "electron_masses_by_direction_mₑ": {"along a": 0.32, "along b": 0.57, "along c": 0.86}, "electron_mass_within_layers_mₑ": 0.46, "electron_density_of_states_mass_mₑ": 0.5, "effective_density_of_conduction_states_at_300_K_per_cm3": 8.9e+18, "distance_to_the_next_conduction_band_of_its_spin_eV": 0.28, "hole_mass_mₑ": 3.6, "hole_masses_by_direction_mₑ": {"along b": 2.7, "along a": 3.4, "along c": 6.2}, "hole_mass_within_layers_mₑ": 4.3, "hole_density_of_states_mass_mₑ": 5.6, "effective_density_of_valence_states_at_300_K_per_cm3": 3.3e+20, "distance_to_the_next_valence_band_of_its_spin_eV": 0.02}, "structure": {"cell": {"a": 3.502, "b": 7.397, "c": 5.887}, "sites": [["Fe", "2a", 0, 0.1706, 0], ["As", "2a", 0, 0.1649, 0.4225], ["As", "2b", 0.5, 0.3431, 0.6026], ["O", "2b", 0.5, 0.2324, 0.8877]], "relaxed_in": "r²SCAN+rVV10", "starting_structure": "a calculated one from the Open Quantum Materials Database"}, "ground_state": {"method": "r²SCAN+rVV10", "program": "dft", "energy_above_hull_meV_per_atom": 327, "magnetic_order": "antiferromagnetic"}, "notes_on_the_results": {"notes": ["HSE06 puts a band edge in another valley, so the masses may differ from these.", "The gap of these bands, 0.45 eV, is well under HSE06's, 1.56, but HSE06 can overstate the gaps of such compounds, so either may be the nearer.", "The real crystal may be a metal, without these band edges.", "The magnetic cell is twice as large as the crystal's primitive cell. That folds the bands, so the next band can be the same one, brought from another wavevector."]}, "run_times": {"this_property": ["r²SCAN+rVV10 single point with band energies, 6 runs (16 atoms, 120 k-points, spin-polarised): from 25 s (bands at 36 k-points) to 90 s (bands at 320 k-points) on 16 vCPUs (AMD EPYC), summing to 6.1 min.", "BoltzTraP2, band interpolation and Boltzmann transport (16 atoms, 10 bands, 558 irreducible k-points): 21 s on 4 vCPUs (AMD EPYC).", "Together these used 99 vCPU-minutes."]}}